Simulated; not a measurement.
{"material": "amorphous SiO₂/largely crystalline HfO₂ with an oxide layer of Mg", "family": "dipole layers between amorphous silica and largely crystalline hafnia", "design": {"dopant": "Mg", "codopant": null, "share": 50}, "added_cations_1e14_per_cm2": {"Mg": 7.26}, "method": "Learned potentials made this structure. NEP89 quenched the two films, and PET-MAD relaxed them, and then, with every mass set to 25 u, melted the middle of the stack at 5000 K, held it at 3200 K for 4.5 ps, cooled it to 1400 K in 9 ps and then to 100 K, and relaxed it. r²SCAN at 500 eV (PAW, Γ point, dipole correction) then relaxed it for up to 12 steps, towards 0.12 eV/Å. Atoms tagged 0 stayed where the potentials put them, and those tagged 2 moved as one body. A threshold shift is the vacuum step of a blank, which is the same stack with a layer of HfO₂, less this stack's.", "check_against_measurements": "This method missed its check: for six elements, differences between mean shifts were 0.32 V off, where 0.25 was allowed and predicting no change gives 0.44. That supports a large change's direction, and not its size. The other quantities are unchecked.", "limits": "There is no silicon channel, gate metal or fixed charge, and the layer was put at the interface by hand. The potentials have no explicit long-range electrostatics. PET-MAD's energies favour large dipoles more than r²SCAN's do, so it probably exaggerates differences between layers. The slab's free faces can set its gap.", "note": "This is one small glass. Its step scatters by about 0.8 V from glass to glass, so only the mean of many is a prediction. A state's shares are as the DFT code divides it among the atoms, and another division would give other shares.", "caution": "Some of these results are doubtful; see the notes after them.", "zero_of_the_shifts": "The blank only adds HfO₂ to HfO₂, which should shift nothing, yet its vacuum step lies 0.26 ± 0.05 V from that of the stack with no layer, for an unknown cause. So the zero of these shifts is unsure by about that much, and those from the blank were mostly more negative than the measured ones.", "threshold_shift_of_all_cells_V": {"mean": -0.404, "standard_error": 0.085, "cells": 128, "mean_from_the_stack_with_no_layer": -0.139}, "r2SCAN": {"vacuum_step_hafnia_less_silica_eV": -1.47, "slab_gap_eV": 4.076, "highest_filled_state_shares": {"Si": 0.04, "O": 0.94, "Hf": 0.0, "Mg": 0.01}, "lowest_empty_state_shares": {"Si": 0.0, "O": 0.39, "Hf": 0.61, "Mg": 0.0}, "threshold_shift_V": 0.849, "largest_force_left_eV_per_angstrom": 0.118, "dopants": {"Mg": {"effective_coordination_number": 3.9, "oxygen_bond_angstrom": 1.989, "share_of_its_oxygens_on_Si": 0.75, "share_of_its_oxygens_on_Hf": 0.42}}, "Si_O_Si_bridges": 38, "oxygens_on_one_Si": 20, "O_O_bonds": 0}, "structure_from_the_learned_potentials": {"cell_angstrom": [10.5, 10.5, 28.0], "elements": "Si O O Si Si O O O O Si O O O Si O Si O Si O O O O Si O Si Si Si Si O O Si O O O Si Si Si Si O O O O Si O O O Si O O O O O O O O Si O O O O O O O O O Si O Si O Si O Si O O O Hf O O Hf O Hf Hf Hf O O Hf Hf O Hf O O O Hf O Hf O O O O O Hf Hf O O Hf O Hf O O O O O O Hf Hf O O Hf O O O O O Hf O Hf O O O Hf O Hf O O O Hf Hf O O Hf O O O O Mg Mg O O Mg O O Mg O O Mg Mg O O Mg Mg", "tags": "0111101011101010110111000111001100110100100001010011111111011110001000012122112121212112222112111121222122111121111221221211222222122112121121211111111111111111", "positions_angstrom": [[6.169, 8.598, 8.416], [9.536, 0.006, 12.309], [9.791, 3.122, 9.756], [8.387, 0.646, 11.31], [6.115, 6.843, 15.631], [3.147, 6.063, 6.657], [8.283, 2.23, 11.734], [7.966, 6.501, 5.913], [5.298, 7.981, 9.624], [8.248, 8.622, 14.57], [5.53, 0.445, 16.028], [3.481, 0.656, 8.076], [4.245, 6.153, 11.312], [1.668, 5.991, 7.347], [5.662, 7.122, 17.217], [1.436, 3.488, 6.048], [6.19, 4.958, 12.873], [0.09, 1.012, 13.024], [7.749, 8.847, 8.607], [2.142, 3.545, 19.081], [5.067, 1.366, 10.064], [0.749, 7.122, 11.479], [9.06, 3.06, 6.393], [9.16, 4.525, 7.038], [2.323, 1.757, 8.264], [9.622, 3.174, 11.4], [4.686, 4.978, 12.392], [1.326, 7.606, 10.036], [2.502, 4.258, 5.035], [5.231, 5.897, 5.257], [9.004, 7.973, 9.242], [6.168, 5.205, 15.713], [0.892, 1.212, 8.786], [1.892, 6.64, 8.827], [4.346, 7.714, 10.915], [6.988, 0.823, 15.371], [6.396, 6.218, 6.401], [2.913, 0.777, 13.3], [6.425, 4.864, 7.338], [9.197, 1.808, 7.427], [3.639, 5.079, 13.682], [5.918, 7.503, 7.256], [6.14, 3.351, 6.761], [2.119, 2.193, 6.712], [5.834, 2.175, 7.83], [2.896, 2.706, 9.49], [3.899, 4.96, 5.684], [2.994, 2.034, 14.321], [10.445, 3.09, 5.453], [4.702, 3.563, 6.012], [3.898, 10.142, 13.88], [3.299, 1.236, 11.811], [9.518, 4.577, 12.106], [8.475, 7.922, 13.144], [2.767, 8.296, 10.684], [3.897, 2.305, 10.732], [4.342, 3.596, 11.554], [8.987, 0.635, 9.781], [7.493, 2.953, 5.878], [5.192, 7.587, 14.614], [8.442, 7.389, 10.616], [0.082, 8.521, 9.425], [0.387, 2.241, 11.964], [9.209, 6.753, 8.245], [0.376, 6.528, 6.426], [5.028, 0.92, 8.495], [7.07, 10.27, 11.534], [9.854, 1.72, 8.909], [5.696, 10.062, 7.995], [9.309, 6.097, 6.796], [1.32, 4.409, 7.408], [2.699, 5.862, 14.761], [7.372, 10.124, 21.148], [9.183, 3.445, 19.23], [2.118, 2.388, 22.913], [5.622, 3.76, 21.438], [7.249, 3.374, 17.429], [3.239, 6.069, 16.322], [3.874, 6.344, 22.541], [2.213, 8.741, 19.353], [2.121, 3.758, 21.44], [4.422, 2.132, 15.675], [9.121, 9.01, 21.441], [5.599, 1.047, 18.737], [5.624, 5.198, 22.964], [7.38, 1.99, 18.87], [0.555, 7.441, 18.861], [7.37, 7.598, 20.956], [0.374, 6.345, 22.541], [0.369, 7.597, 20.956], [9.121, 7.64, 22.914], [5.499, 8.783, 19.348], [2.11, 10.143, 17.805], [5.623, 10.448, 22.963], [1.883, 4.843, 17.383], [3.696, 8.952, 17.168], [7.786, 5.842, 18.1], [10.284, 1.638, 14.424], [2.118, 7.638, 22.916], [0.092, 5.854, 17.693], [2.121, 9.009, 21.442], [7.373, 6.345, 22.54], [3.866, 7.597, 20.957], [4.198, 3.576, 17.129], [0.372, 1.096, 22.538], [0.371, 10.123, 21.15], [0.338, 2.091, 18.806], [5.4, 6.126, 19.32], [0.469, 0.716, 17.309], [0.616, 8.737, 17.39], [0.368, 2.347, 20.954], [2.149, 0.992, 19.291], [1.505, 4.811, 15.212], [9.046, 4.471, 17.29], [7.196, 7.63, 18.815], [9.121, 10.448, 22.964], [3.865, 2.347, 20.955], [5.872, 4.883, 17.788], [0.373, 4.874, 21.151], [2.122, 10.447, 22.965], [8.913, 4.293, 15.349], [5.619, 2.39, 22.909], [2.327, 6.255, 18.806], [3.986, 7.459, 18.75], [2.124, 5.197, 22.965], [3.872, 1.096, 22.539], [9.119, 2.39, 22.91], [3.872, 4.873, 21.15], [5.619, 7.639, 22.912], [9.122, 3.761, 21.438], [6.4, 2.205, 14.654], [7.372, 1.096, 22.537], [3.871, 10.123, 21.151], [0.361, 3.358, 17.133], [3.335, 1.189, 17.072], [5.621, 9.011, 21.44], [3.869, 2.23, 18.85], [7.367, 2.349, 20.954], [5.565, 3.491, 19.352], [9.292, 9.921, 17.319], [9.123, 5.198, 22.964], [9.188, 8.385, 19.178], [7.372, 4.876, 21.148], [7.385, 9.213, 17.605], [7.21, 4.131, 14.306], [9.445, 6.477, 12.022], [2.316, 7.375, 14.236], [9.067, 0.863, 18.963], [7.155, 8.278, 11.688], [5.181, 8.47, 12.04], [8.106, 0.994, 16.496], [5.514, 9.896, 17.666], [1.456, 10.497, 13.125], [7.202, 10.009, 14.343], [1.672, 8.369, 12.709], [0.128, 3.406, 14.976], [7.62, 7.433, 15.498], [9.441, 9.253, 15.409], [3.696, 8.548, 15.173], [5.648, 10.071, 12.944]]}, "structure_after_r2SCAN": {"cell_angstrom": [10.5, 10.5, 28.0], "elements": "Si O O Si Si O O O O Si O O O Si O Si O Si O O O O Si O Si Si Si Si O O Si O O O Si Si Si Si O O O O Si O O O Si O O O O O O O O Si O O O O O O O O O Si O Si O Si O Si O O O Hf O O Hf O Hf Hf Hf O O Hf Hf O Hf O O O Hf O Hf O O O O O Hf Hf O O Hf O Hf O O O O O O Hf Hf O O Hf O O O O O Hf O Hf O O O Hf O Hf O O O Hf Hf O O Hf O O O O Mg Mg O O Mg O O Mg O O Mg Mg O O Mg Mg", "tags": "0111101011101010110111000111001100110100100001010011111111011110001000012122112121212112222112111121222122111121111221221211222222122112121121211111111111111111", "positions_angstrom": [[6.169, 8.598, 8.416], [9.434, 0.049, 12.313], [9.769, 3.133, 9.729], [8.32, 0.671, 11.27], [6.0, 6.937, 15.559], [3.147, 6.063, 6.657], [8.208, 2.26, 11.667], [7.966, 6.501, 5.913], [5.293, 7.976, 9.615], [8.147, 8.706, 14.516], [5.389, 0.512, 15.927], [3.481, 0.656, 8.076], [4.142, 6.166, 11.24], [1.668, 5.991, 7.347], [5.538, 7.218, 17.14], [1.436, 3.488, 6.048], [6.116, 5.049, 12.804], [-0.013, 1.054, 13.024], [7.749, 8.847, 8.607], [2.017, 3.634, 19.002], [5.042, 1.386, 10.063], [0.724, 7.143, 11.454], [9.06, 3.06, 6.393], [9.16, 4.525, 7.038], [2.323, 1.757, 8.264], [9.555, 3.202, 11.363], [4.609, 5.024, 12.336], [1.308, 7.62, 10.012], [2.502, 4.258, 5.035], [5.231, 5.897, 5.257], [9.002, 7.977, 9.232], [6.054, 5.3, 15.64], [0.892, 1.212, 8.786], [1.892, 6.64, 8.827], [4.298, 7.728, 10.879], [6.859, 0.902, 15.307], [6.396, 6.218, 6.401], [2.815, 0.819, 13.211], [6.425, 4.864, 7.338], [9.197, 1.808, 7.427], [3.568, 5.125, 13.627], [5.918, 7.503, 7.256], [6.14, 3.351, 6.761], [2.119, 2.193, 6.712], [5.834, 2.175, 7.83], [2.896, 2.753, 9.44], [3.899, 4.96, 5.684], [2.908, 2.082, 14.22], [10.445, 3.09, 5.453], [4.702, 3.563, 6.012], [3.787, 10.163, 13.763], [3.188, 1.263, 11.72], [9.452, 4.604, 12.075], [8.403, 7.98, 13.11], [2.735, 8.339, 10.64], [3.862, 2.337, 10.694], [4.294, 3.609, 11.546], [8.979, 0.636, 9.769], [7.493, 2.953, 5.878], [5.07, 7.67, 14.544], [8.431, 7.394, 10.598], [0.073, 8.54, 9.399], [0.302, 2.27, 11.96], [9.209, 6.753, 8.245], [0.376, 6.528, 6.426], [5.028, 0.92, 8.495], [7.006, 10.283, 11.462], [9.854, 1.72, 8.909], [5.696, 10.062, 7.995], [9.309, 6.097, 6.796], [1.32, 4.409, 7.408], [2.62, 5.912, 14.695], [7.242, 10.206, 21.058], [9.056, 3.536, 19.144], [1.988, 2.471, 22.824], [5.492, 3.842, 21.349], [7.135, 3.474, 17.346], [3.151, 6.118, 16.256], [3.744, 6.426, 22.451], [2.082, 8.833, 19.268], [1.991, 3.841, 21.351], [4.302, 2.217, 15.597], [8.991, 9.093, 21.351], [5.469, 1.14, 18.628], [5.494, 5.281, 22.875], [7.254, 2.079, 18.772], [0.433, 7.527, 18.77], [7.24, 7.681, 20.867], [0.244, 6.428, 22.451], [0.239, 7.68, 20.867], [8.991, 7.722, 22.824], [5.366, 8.876, 19.258], [1.981, 10.234, 17.725], [5.493, 10.531, 22.874], [1.768, 4.924, 17.308], [3.563, 9.034, 17.085], [7.661, 5.937, 18.014], [10.18, 1.688, 14.418], [1.988, 7.721, 22.826], [-0.028, 5.941, 17.611], [1.991, 9.092, 21.353], [7.243, 6.427, 22.45], [3.736, 7.68, 20.868], [4.083, 3.652, 17.05], [0.242, 1.178, 22.449], [0.241, 10.205, 21.061], [0.211, 2.181, 18.726], [5.275, 6.214, 19.237], [0.337, 0.805, 17.245], [0.492, 8.819, 17.309], [0.238, 2.429, 20.865], [2.035, 1.078, 19.21], [1.417, 4.866, 15.132], [8.932, 4.572, 17.212], [7.067, 7.715, 18.732], [8.991, 10.531, 22.875], [3.735, 2.429, 20.865], [5.75, 4.972, 17.703], [0.243, 4.957, 21.062], [1.992, 10.53, 22.875], [8.812, 4.396, 15.275], [5.489, 2.472, 22.82], [2.198, 6.352, 18.709], [3.861, 7.548, 18.668], [1.994, 5.279, 22.876], [3.742, 1.178, 22.449], [8.989, 2.472, 22.82], [3.742, 4.956, 21.061], [5.489, 7.722, 22.823], [8.992, 3.843, 21.349], [6.288, 2.294, 14.599], [7.242, 1.179, 22.448], [3.741, 10.205, 21.061], [0.242, 3.442, 17.051], [3.207, 1.273, 16.977], [5.491, 9.093, 21.35], [3.75, 2.314, 18.761], [7.237, 2.432, 20.864], [5.445, 3.578, 19.266], [9.165, 10.005, 17.262], [8.993, 5.281, 22.875], [9.062, 8.469, 19.094], [7.242, 4.958, 21.059], [7.255, 9.297, 17.522], [7.108, 4.22, 14.252], [9.411, 6.513, 12.028], [2.223, 7.421, 14.174], [8.942, 0.957, 18.901], [7.103, 8.284, 11.628], [5.129, 8.466, 12.011], [7.939, 1.085, 16.47], [5.388, 9.978, 17.574], [1.355, 10.544, 13.093], [7.096, 10.086, 14.284], [1.626, 8.44, 12.648], [0.012, 3.485, 14.904], [7.504, 7.527, 15.442], [9.324, 9.356, 15.362], [3.579, 8.624, 15.106], [5.564, 10.102, 12.865]]}, "notes_on_the_results": {"known_limit": "The melt's height was fixed by an assumed volume for each oxide, mostly near its crystal's, so the added thickness largely repeats that input, and says little about which volumes suit a glass. Also, the blank's own HfO₂ opens about two Si–O–Si bridges a cell, and leaves about four more oxygens on one Si, so a gain in bridges against the blank needn't mean that a layer makes any. "}, "run_times": ["melt and quench of 2 cells with the learned potential PET-MAD, 64 runs (160 atoms): 1,959 to 4,689 s each on 4 vCPUs (AMD EPYC, Intel Xeon).", "r²SCAN relaxation, 128 runs (160 atoms): 95 to 532 s each on 16 vCPUs (AMD EPYC, Intel Xeon).", "HSE06 single point, 4 runs (160 atoms): 400 to 609 s each on 16 vCPUs (AMD EPYC, Intel Xeon)."]}